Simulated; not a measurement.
{"subject": "Diffusion of one Ni adatom on Ti(0001) under 3% of biaxial tension", "series": ["Adatoms on Ti(0001) under 3% of biaxial tension, in which the adatom changes", "Ni adatoms on Ti(0001), under strain, in which the biaxial strain changes"], "substrate": "The cell has Ti₆₄ and one adatom, in 11.95 × 11.95 Å at 60°, and is 22.2 Å high. It was cut from the hcp crystal (a = 2.901 Å in PBEsol, and r²SCAN+rVV10's c/a of 1.580), with close-packed rows along x, and its lowest 32 atoms are held. In PBEsol the slab's moments of over 0.3 μB are of both signs. The clean slab was relaxed in each semilocal method, also from one random shake, which found nothing lower by over 0.02 eV. No other reconstruction was tried, whatever the real face does.", "method": {"PBEsol": "Plane-wave PAW in the DFT code, with a cutoff of 420 eV (the middle of a smooth one), 3 × 3 k-points centred on Γ, Gaussian smearing of 0.15 eV extrapolated to zero, and a dipole correction. Spin is collinear, with a free moment. Each site and saddle is converged to 0.03 eV/Å on DFT's own forces, and each saddle's DFT curvature along its path is negative or nearly zero, unless a doubt says otherwise. Forces had an SCF tolerance of 1e-6 eV an atom, which is looser than the default. Each energy had the default, and the program's search for lower electronic states. In a magnetic slab that search keeps the order of the slab's moments.", "r²SCAN+rVV10": "Converged in the same way at its own lattice constant (+0.9%), with a cutoff of 510 eV. Its points began at PBEsol's, and it had no search of its own for other sites or paths.", "RPBE": "Converged in the same way at its own lattice constant (+2.3%), with a cutoff of 420 eV. Its points began at PBEsol's, and it had no search of its own for other sites or paths.", "search": "The learned potential PET-OMat-S v1.0.0 and then PET-OMAD-S v1.0.0, corrected to this case's 12 PBEsol points, proposed the structures. From 6 unlike places it found 1 site and traced 1 path between sites. Exchange with the surface's atoms isn't covered. Every energy here is DFT's, but which sites a saddle joins, and the stability of each point in other directions, rest on that corrected potential.", "left_out": "The energies have no zero-point or thermal part, and no spin–orbit coupling. The cell is neutral, and the surface has no defects but those named."}, "known_errors": ["No measurement on a strained, capped, alloyed or partly covered metal was compared. Against 87 measured barriers on flat faces, mostly of metals, r²SCAN+rVV10's median error is 26% (0.08 eV), more often too high than too low, which misses our mark of 20%. Between cases that share an adatom or a substrate and differ by over 0.1 eV, it has the right order in 169 of 186 pairs, with a mean error of 47% of the mean difference. The measurements have errors too, and those of different laboratories sometimes differ severalfold. On the 67 that all three have, the median errors are 25% in r²SCAN+rVV10, 26% in PBEsol and 19% in RPBE.", "Against 26 measured adsorption energies of metal atoms, nearly all on metals, r²SCAN+rVV10's median error is 26% (0.53 eV; always guessing the measured median gives 15%), and it binds too strongly in 21. That misses our mark of 10%.", "A harder search from other starts, begun on another potential, was made for 24 random cases of this sort. It changed none of 31 barriers by over 0.03 eV, and 2 more had a value in only one of the searches. Rearranged structures are only met by chance, and it met one over 0.1 eV below the usual search's lowest in 1 of those cases. In one its lowest site was 1.6 eV (20%) higher.", "In 15 random cases on flat metals, two more layers with a finer k-mesh and more vacuum changed barriers by a mean of 0.01 eV (2% of their mean size) and at most 0.03 eV, and adsorption energies by a mean of 0.04 eV (1% or less of their mean size) and at most 0.14 eV. In 1 case the larger cell gave no barrier. In one more the two cells' lowest sites were unlike structures, 2.8 eV apart.", "In 11 random cases on flat metals, a wider cell changed barriers by a mean of 0.01 eV (3% of their mean size) and at most 0.07 eV, and adsorption energies by a mean of 0.04 eV (1% of their mean size) and at most 0.11 eV. In one more the two cells' lowest sites were unlike structures, 1.1 eV apart."], "meanings": "An adsorption energy is from the clean slab and the free atom, and is negative where the atom binds. A barrier for hopping is the highest saddle on the lowest route that was found from the adatom's lowest site to a copy of it, less that site's energy. A structure counts as rearranged, and not as a site, if an atom of the slab has left its place, or if the adatom lies over 2 Å below where it would touch the slab from above (by covalent radii).", "doubts": ["Some of these results are doubtful; see the notes after them."], "energies_eV": {"barrier for hopping, in the easiest direction": {"PBEsol": 0.199, "r²SCAN+rVV10": 0.131, "RPBE": 0.14}, "adsorption energy": {"PBEsol": -5.57, "r²SCAN+rVV10": -4.448, "RPBE": -4.337}, "adsorption energy in the rearranged structure": {"PBEsol": -5.761}}, "agreement_between_methods": ["The barrier for hopping spans 0.068 eV among these 3 methods, or 43% of their mean size.", "The adsorption energy spans 1.233 eV among these 3 methods, or 26% of their mean size.", "They agree on the sign of each energy that more than one of them gives."], "rates_per_second": {"about": "At 25, 100, 250 and 400 °C, for crossing one copy of that saddle from the site that its barrier counts from, by transition-state theory with no tunnelling or recrossing. Every method takes PBEsol's prefactors, which treat the adatom alone, on a held slab, as a quantum harmonic oscillator. The prefactors haven't been checked against measurements, and an error of 0.1 eV in a barrier changes a rate 49-fold at 25 °C and 5.6-fold at 400 °C.", "hopping, in the easiest direction": {"prefactor": "3.3e12, 3.3e12, 3.3e12, 3.3e12 (from vibrations of 3.0, 3.0 and 6.5 THz at the site, and 2.9 and 6.4 THz across the saddle)", "note": "The barrier is under 3 kT from 250 °C in r²SCAN+rVV10, and from 400 °C in RPBE. The motion is then no longer by separate hops, and the rate is only a scale.", "PBEsol": "1.4e9, 6.7e9, 4.0e10, 1.1e11", "r²SCAN+rVV10": "2.0e10, 5.6e10, 1.8e11, 3.4e11", "RPBE": "1.4e10, 4.2e10, 1.5e11, 2.9e11", "fastest_over_slowest": "14, 8.3, 4.5, 3.2"}}, "routes_in_PBEsol": {"barrier for hopping, in the easiest direction": "Routes of this height span the whole plane. On the corrected potential one of them has 1 move, of 3.0 Å, and advances by (3.0, 0.0) Å."}, "sites_and_saddles_in_PBEsol": {"lowest site": {"place": "an fcc hollow (above no atom of the second layer)", "nearest_neighbours_A": "1 Ti at 2.35, 2 Ti at 2.36", "height_over_the_clean_slab's_outermost_atom_A": 1.59, "most_displaced_atom_of_the_slab": "Ti, by 0.10 Å", "adatom's_Hirshfeld_moment_muB_along_the_top_layer's": 0.01, "change_in_the_work_function_eV": -0.04, "atoms_around_the_adatom_A": "Ni 0.00 0.00 0.00; Ti 0.00 -1.69 -1.64; Ti -1.47 0.85 -1.64; Ti 1.47 0.85 -1.63; Ti -2.92 -1.69 -1.54; Ti 2.92 -1.69 -1.54; Ti 0.00 3.38 -1.54; Ti -1.51 -0.87 -3.75; Ti 0.00 1.75 -3.75; Ti 1.51 -0.87 -3.75"}, "saddle of the hop": {"energy_over_the_lowest_site_eV": 0.199, "place": "an hcp hollow (above an atom of the second layer)", "nearest_neighbours_A": "1 Ti at 2.32, 2 Ti at 2.39", "height_over_the_clean_slab's_outermost_atom_A": 1.63, "most_displaced_atom_of_the_slab": "Ti, by 0.10 Å", "adatom's_Hirshfeld_moment_muB_along_the_top_layer's": 0.0, "change_in_the_work_function_eV": -0.02, "adatom's_rough_share_of_the_motion_along_the_path": 0.58, "atoms_around_the_adatom_A": "Ni 0.00 0.00 0.00; Ti 0.00 1.55 -1.72; Ti -1.43 -1.01 -1.63; Ti 1.44 -1.01 -1.63; Ti -2.96 1.55 -1.54; Ti 2.97 1.55 -1.54; Ti 0.01 -0.19 -3.81; Ti 0.00 -3.64 -1.59"}, "rearranged structure": {"energy_over_the_lowest_site_eV": -0.191, "place": "beneath the surface", "nearest_neighbours_A": "1 Ti at 2.27, 2 Ti at 2.39, 2 Ti at 2.43", "height_over_the_clean_slab's_outermost_atom_A": -0.34, "most_displaced_atom_of_the_slab": "Ti, by 1.32 Å, with its neighbours 1 Ni at 2.27, 2 Ti at 2.70, 2 Ti at 2.83, 1 Ti at 2.91 Å", "adatom's_Hirshfeld_moment_muB_along_the_top_layer's": 0.0, "change_in_the_work_function_eV": -0.2, "atoms_around_the_adatom_A": "Ni 0.00 0.00 0.00; Ti 0.00 -1.80 1.38; Ti 1.52 1.80 0.40; Ti -1.52 1.80 0.39; Ti 1.53 -0.04 -1.89; Ti -1.53 -0.04 -1.89; Ti -2.53 -1.14 0.30; Ti 2.54 -1.14 0.30; Ti 0.00 -2.44 -1.46; Ti 0.00 2.46 -1.73; Ti -1.55 -3.73 0.30; Ti 1.56 -3.73 0.30; Ti 0.00 -0.99 -4.08"}}, "clean_surface": {"work_function_eV": {"PBEsol": 4.32, "r²SCAN+rVV10": 3.99, "RPBE": 3.9}, "top_layer's_d_band_centre_from_the_Fermi_level_eV": {"PBEsol": {"Ti": 1.0}}, "largest_Hirshfeld_moment_of_an_atom_muB": {"PBEsol": 0.96, "r²SCAN+rVV10": 1.79, "RPBE": 1.29}}, "free_atom": {"moment_muB": {"PBEsol": 2.0, "r²SCAN+rVV10": 2.0, "RPBE": 2.0}}, "notes_on_the_results": {"doubts": ["The search met a structure in which the atom has gone beneath the surface, or displaced or reacted with its atoms, and which is 0.19 eV lower in PBEsol. So any barriers are those of a metastable adatom, and the barrier to that structure, which wasn't calculated, may be lower."]}, "run_times": ["r²SCAN+rVV10 relaxation of a bulk metal in the DFT code (2 atoms): 12 s on 8 vCPUs (AMD EPYC).", "r²SCAN+rVV10 relaxation of a clean slab (64 atoms): 1,279 s on 16 vCPUs (AMD EPYC).", "PBEsol relaxation of a bulk metal in the DFT code (2 atoms): 9 s on 8 vCPUs (AMD EPYC).", "PBEsol relaxation of a clean slab, 2 runs (64 atoms): 198 to 761 s each on 16 vCPUs (Intel Xeon).", "search for sites and paths on the learned potential PET-OMat-S v1.0.0 (65 atoms): 292 s on 8 vCPUs (AMD EPYC).", "PBEsol single points that steer the search in the DFT code, 3 runs (65 atoms): 22 to 47 s each on one H100.", "search for sites and paths on the learned potential PET-OMAD-S v1.0.0, corrected to the DFT points so far, 3 runs (65 atoms): 67 to 129 s each on 8 vCPUs (AMD EPYC, Intel Xeon).", "PBEsol points that settle a minimum, and its search for lower states, in the DFT code, 2 runs (65 atoms): 56 to 60 s each on one H100.", "PBEsol points that settle a saddle, and its search for lower states, in the DFT code (65 atoms): 56 s on one H100.", "PBEsol single point of a clean slab, with the search for lower states, in the DFT code (64 atoms): 984 s on 16 vCPUs (AMD EPYC 9755).", "PBEsol states of a free atom in the DFT code (1 atoms): 58 s on 8 vCPUs (AMD EPYC).", "PBEsol single points for the adatom's vibrations in the DFT code, 2 runs (65 atoms): 30 to 32 s each on one H100.", "r²SCAN+rVV10 single point of a clean slab, with the search for lower states, in the DFT code (64 atoms): 29 s on one H100.", "r²SCAN+rVV10 states of a free atom in the DFT code (1 atoms): 150 s on 8 vCPUs (AMD EPYC).", "r²SCAN+rVV10 points that settle a minimum, and its search for lower states, in the DFT code (65 atoms): 61 s on one H100.", "r²SCAN+rVV10 points that settle a saddle, and its search for lower states, in the DFT code (65 atoms): 85 s on one H100.", "RPBE relaxation of a bulk metal in the DFT code (2 atoms): 9 s on 8 vCPUs (AMD EPYC).", "RPBE relaxation of a clean slab, 2 runs (64 atoms): 195 to 349 s each on 16 vCPUs (AMD EPYC, AMD EPYC 9755).", "RPBE single point of a clean slab, with the search for lower states, in the DFT code (64 atoms): 366 s on 16 vCPUs (AMD EPYC).", "RPBE states of a free atom in the DFT code (1 atoms): 18 s on 8 vCPUs (AMD EPYC).", "RPBE points that settle a minimum, and its search for lower states, in the DFT code (65 atoms): 61 s on one H100.", "RPBE points that settle a saddle, and its search for lower states, in the DFT code (65 atoms): 147 s on one H100."]}